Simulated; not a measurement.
{"formula": "YSi2", "space_group": "I4_1/amd", "property": "barrier to an atom's migration", "of": {"atom": "Si", "mechanism": "vacancy", "path": "the easiest that leads in all three directions"}, "method": {"name": "r²SCAN in a supercell, on paths from nudged elastic bands in the learned potential PET-MAD", "program": "The DFT code, with UPET 0.3.1 and ASE 3.30 for the paths", "known_error": "For vacancies in eight pure metals in our tests, plain r²SCAN missed measured barriers by 0.12 eV on average."}, "notes": ["The barrier is the least energy, above the lowest form of one isolated vacancy, at which the hops that were found join into one network in three directions. The energy to make the vacancy, its binding to other defects, and zero-point motion are left out.", "The supercell has 54 atoms and repeats every 11.1 Å, with the crystal's lattice held. The vacancy is neutral, since the crystal is a metal.", "The potential's own values, the hops' lengths and the size corrections come from structures that the learned potential PET-MAD relaxed and DFT didn't. The potential was trained on r²SCAN.", "Only hops between Si's own sites were tried, though in an alloy a path through another element's may be lower.", "Each energy has its own size correction, for the strain between the defect and its periodic copies, which the potential finds in a cell of 324 atoms.", "Fixed settings of the search for hops, unless a run says otherwise: BFGS relaxes the defect's forms to 0.015 eV/Å or for 150 steps, whichever comes first. A band starts with 5 to 9 images between its ends, and has springs of 1 eV/Å² and the improved tangent. FIRE moves it to 0.3 eV/Å or for 25 steps, and then, with its top image climbing and looser limits for the others, to 0.04 eV/Å or for 80 steps. A band that passes a resting place is split there. A top image that hasn't settled is then moved on its own, by BFGS. A hop is given up if its ends relax to other places, if over 0.12 eV/Å is left on its top image, or if an atom jumps over 2.2 Å between images. In a larger cell BFGS relaxes each form and saddle to 0.01 eV/Å or for 110 steps, with a saddle kept from moving along its band. Any band still running 120 minutes into the search is stopped, and so is any relaxation at 180 minutes.", "Fixed settings of DFT's correction of a hop: it takes up to 10 quasi-Newton steps, which start from the potential's force constants and move no atom over 0.2 Å. They end once the next is predicted to change the energy by under 0.02 eV, or 0.06 after the last that is allowed, and that change is added. A saddle whose first forces reach 0.15 eV/Å (rms) is also tested by a step off it, if any step is left."], "caution": "The crystal's structure or ground state is in some doubt; see the notes after the results.", "structure": {"origin_choice": 2, "cell": {"a": 4.01, "c": 14.324}, "sites": [["Y", "4a", 0, 0.75, 0.125], ["Si", "8e", 0, 0.25, 0.2922]], "relaxed_in": "r²SCAN", "starting_structure": "a calculated one from the Materials Project"}, "values": {"barrier_in_all_three_directions_eV": 0.13, "hops_calculated_in_DFT": [{"between": "the plain vacancy and the split vacancy", "atoms_move_by_Å": [2.34, 1.19], "saddle_above_the_lowest_form_eV": 0.11}, {"between": "the plain vacancy and the split vacancy", "length_Å": 1.18, "direction": "along c", "saddle_above_the_lowest_form_eV": 0.13}], "energy_above_the_lowest_form_eV": {"the plain vacancy": 0.0, "the split vacancy": 0.1}, "neighbours_of_the_moving_atom": {"at_the_limiting_saddle": "4 Si at 2.63 to 2.79 Å and 4 Y at 2.93 Å", "nearest_other_atom_there": "Y at 3.95 Å", "nearest_Si_there_had_they_not_moved": "2.99 to 3.26 Å", "nearest_Si_when_it_is_on_its_lattice_site": "3 at 2.34 to 2.37 Å"}, "size_correction_in_the_barrier_eV": -0.03, "by_the_learned_potential_alone": {"barrier_in_all_three_directions_eV": 0.03, "energies_along_the_limiting_hop_without_size_correction_eV": [0.0, 0.0, 0.01, 0.03, 0.05, 0.06, 0.04], "limiting_hop_bows_by_Å": 0.0}}, "ground_state": {"method": "r²SCAN", "program": "dft", "energy_above_hull_meV_per_atom": 78, "magnetic_order": "none"}, "notes_on_the_results": {"notes": ["As the potential relaxes it, without DFT, the vacancy is split, with one Si between two empty sites that lie 2.37 Å apart (that Si has 4 Si at 2.72 Å and 4 Y at 2.92 Å). It is 0.01 eV higher on a single site.", "On the potential's vacancy and saddle, r²SCAN found forces of 0.10 eV/Å (rms). Relaxing them in r²SCAN moved atoms by up to 0.15 Å. That took 1 step for the vacancy and 1 step for the saddle.", "The easiest path, which crosses the crystal along a, or along a like direction in a separate row, takes 0.10 eV, by a calculation that rests partly on structures which only the potential relaxed.", "In the supercell the potential has 0.06 eV for the saddle that limits its own easiest path, and on the same structures, with no atom moved, a second potential, PET-OMat, has −0.11 eV.", "The search follows a limited number of forms and hops, and can miss a lower path. Of 4 candidate hops, all were followed to a saddle, and 1 of those proved to be several hops in a row.", "The remaining notes are on the crystal's structure and ground state.", "Learned potentials relaxed some other structures of this formula and put them higher, and DFT didn't calculate them, so one may still be lower."]}, "run_times": {"this_property": ["The learned potential PET-MAD, relaxations and nudged elastic bands for a vacancy's hops (53 atoms, at least 4 paths, minima and saddles relaxed again with 323 atoms): 94 s on 16 vCPUs (Intel Xeon).", "The learned potential PET-MAD, finite-difference Hessian to precondition DFT's steps, 4 runs (53 atoms): 33 to 37 s each on 4 vCPUs (AMD EPYC), summing to 2.3 min.", "r²SCAN single point, 8 runs (53 atoms, 75 k-points): 24 to 81 s each on 16 vCPUs (AMD EPYC), summing to 6.4 min.", "Together these used 2.3 vCPU-hours."]}}